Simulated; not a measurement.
{"formula": "AuSbS2", "space_group": "C2/c", "property": "electronic permittivity and Born charges", "method": {"name": "HSE06 perturbation theory, with the ions held, on the structure from r²SCAN+rVV10", "program": "dft", "known_error": "In our tests of HSE06 on 19 crystals without moments, the electronic permittivity was typically 2% from the measured one, and at worst 35% too low."}, "notes": ["The indices and the reflectance, at normal incidence, hold well below the gap and above the vibrations, and the polarisability is by Clausius and Mossotti's relation. A single permittivity is a mean over directions, and the single index and the reflectance follow from the mean electronic permittivity. The principal indices are listed lowest first, and the birefringence is their spread.", "Tensors have x along a and y in the plane of a and b, and a Born tensor is that of the atom at its site's listed position, with a row for each direction of the field. An element's sites are numbered in the structure's order.", "The structure's stability wasn't tested in HSE06.", "The values leave out spin–orbit coupling.", "The remaining notes are on the crystal's structure and ground state.", "The gap in r²SCAN+rVV10 is typically 20 to 30% too narrow, by our tests."], "caution": "Some of these results are doubtful; see the notes after them.", "structure": {"cell": {"a": 14.367, "b": 4.548, "c": 12.258, "beta": 89.97}, "sites": [["Au", "4a", 0, 0, 0], ["Au", "4e", 0, 0.3576, 0.25], ["Sb", "8f", 0.2215, 0.0035, 0.8714], ["S", "8f", 0.0882, 0.3451, 0.4076], ["S", "8f", 0.1641, 0.1248, 0.689]], "relaxed_in": "r²SCAN+rVV10", "starting_structure": "a guess, made by putting other elements into another crystal's structure, and relaxing or resizing it with learned potentials"}, "values": {"electronic_permittivity": 7.28, "refractive_index": 2.7, "principal_refractive_indices": [2.569, 2.714, 2.806], "birefringence": 0.236, "reflectance_below_the_gap": 0.211, "electronic_polarisability_Å3_per_formula_unit": 16.2, "electronic_permittivity_tensor": [[7.48, 0, -0.59], [0, 7.37, 0], [-0.59, 0, 6.99]], "born_charges_e": [{"site": "Au1", "mean": 0.29, "tensor": [[0.01, -0.24, 0.01], [-0.14, 0.38, 0.27], [-0.12, 0.35, 0.49]]}, {"site": "Au2", "mean": 0.29, "tensor": [[0.25, 0, 0.06], [0, 0.23, 0], [0.37, 0, 0.39]]}, {"site": "Sb", "mean": 2.65, "tensor": [[2.61, 0.35, -0.78], [-0.48, 3.1, -0.29], [-0.65, -0.08, 2.23]]}, {"site": "S1", "mean": -1.2, "tensor": [[-1.62, 0.56, 0.24], [0.27, -1.19, 0.17], [0.28, 0, -0.81]]}, {"site": "S2", "mean": -1.73, "tensor": [[-1.12, -0.11, 0.51], [0, -2.22, 0.93], [0.25, 0.46, -1.86]]}]}, "ground_state": {"method": "r²SCAN+rVV10", "program": "dft", "energy_above_hull_meV_per_atom": 45, "magnetic_order": "none"}, "notes_on_the_results": {"notes": ["Those differ slightly, which adds to the error of any difference between the runs, and can by itself fail a check.", "The field's k-mesh was a little too coarse. So HSE06's response is corrected by two thirds of the change that r²SCAN shows from that mesh to a converged one, since HSE06's electronic permittivity changed by about that share in our tests. Uncorrected, the mean electronic permittivity is 7.08.", "Where the gap without exact exchange is narrow or closed, as it is here, HSE06's electronic permittivity can be far off.", "The remaining notes are on the crystal's structure and ground state.", "Learned potentials relaxed some other structures of this formula and put them higher, and DFT didn't calculate them, so one may still be lower."]}, "run_times": {"this_property": ["HSE06 single point (16 atoms, 24 k-points): 53 s on 16 vCPUs (Intel Xeon).", "HSE06 DFPT permittivity and Born charges with their ground state (16 atoms, 24 k-points): 21 min on 32 vCPUs (Intel Xeon).", "r²SCAN DFPT permittivity and Born charges with their ground state (16 atoms, 24 k-points): 2.8 min on 16 vCPUs (Intel Xeon).", "r²SCAN DFPT permittivity and Born charges with their ground state (16 atoms, 80 k-points, further k-points of its own for the field's response): 2.7 min on 16 vCPUs (Intel Xeon).", "Together these used 13 vCPU-hours."]}}